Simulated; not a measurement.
{"formula": "CaNi2As2", "space_group": "I4/mmm", "property": "relaxed structure and formation energy", "method": {"name": "r²SCAN", "program": "dft", "known_error": "On compounds other than oxides and halides in our tests, it missed measured formation enthalpies by 0.06 eV per atom and volumes by 1.6% on average. Its competing phases and elements may have used one too. Put on one zero, their energies agreed within 0.13 meV per atom in nine of ten, but about one magnetic run in fifty ended in another state."}, "notes": ["A learned potential took the relaxation's first steps, and DFT finished it. No distortion of lower symmetry was looked for, except any that an order of spins or orbitals brings, so the crystal may be unstable against one.", "The hull is built from a list of measured and predicted phases of these elements, in the same method. Most of those were relaxed by a learned potential and then loosely by DFT, which in a few left the potential's cell as it was.", "In our tests the cohesive energies of 22 transition metals missed by 0.4 eV per atom on average, and a compound carries its elements' errors in proportion.", "The states at the Fermi level are averaged over about 0.1 eV.", "The formation energy is relative to fcc Ca, ferromagnetic fcc Ni and black As (not its usual form).", "Our list of phases has no other structure of this formula, so none was compared."], "values": {"formation_energy_eV_per_atom": -0.726, "energy_above_hull_meV_per_atom": 0, "cohesive_energy_eV_per_atom": 4.15, "band_gap_eV": 0.0, "states_at_fermi_level_per_eV_per_atom": 0.46, "unenhanced_sommerfeld_coefficient_mJ_per_K2_per_mol_of_atoms": 1.09, "density_g_per_cm3": 6.25, "volume_Å3_per_atom": 16.34, "magnetic_order": "none", "dimensions_of_bonding": 3, "is_polar": false, "nearest_neighbours_Å": {"Ni–As": 2.34, "Ca–As": 3.15}, "neighbours": {"Ca": "8 As at 3.15 Å [2 more As at 3.65 Å]", "Ni": "4 As at 2.34 Å and 4 Ni at 2.87 Å [NiAs₄ tetrahedron, angles 104 to 120°]", "As": "4 Ni at 2.34 Å, 1 As at 2.63 Å and 4 Ca at 3.15 Å"}, "shortest_distances_of_other_pairs_Å": {"Ca–Ni": 3.21}, "lowest_mixture_of_other_formulas": [{"formula": "CaNi5As3", "space_group": "Cmcm", "share_of_atoms": 0.5, "formation_energy_eV_per_atom": -0.536, "structure_is_by_analogy": true}, {"formula": "CaAs", "space_group": "P-62m", "share_of_atoms": 0.289, "formation_energy_eV_per_atom": -1.288, "structure_is_from": "the Materials Project"}, {"formula": "Ni11As8", "space_group": "P4_12_12", "share_of_atoms": 0.211, "formation_energy_eV_per_atom": -0.309, "structure_is_from": "the Materials Project"}], "energy_above_that_mixture_meV_per_atom": -20}, "measured": ["The measured Sommerfeld coefficient is 9.3 mJ/K² per mole of formula units, from 2 to 10 K, from the heat capacity, on a single crystal (Pakhira et al., arXiv:2107.02608, 2021).", "Measured: Sommerfeld coefficient 1.86 mJ/(K² mol of atoms) (from 2 to 10 K, from the heat capacity, on a single crystal)."], "structure": {"cell": {"a": 4.055, "c": 9.935}, "sites": [["Ca", "2a", 0, 0, 0], ["Ni", "4d", 0, 0.5, 0.25], ["As", "4e", 0, 0, 0.3678]], "relaxed_in": "r²SCAN", "before_relaxation": {"source": "a calculated one from the Materials Project", "space_group": "I4/mmm", "cell": {"a": 4.057, "c": 9.946}, "sites": [["Ca", "2a", 0, 0, 0], ["Ni", "4d", 0, 0.5, 0.25], ["As", "4e", 0, 0, 0.3678]]}}, "notes_on_the_results": {"notes": ["Through its 8 As, Ca shares faces with 4 Ca, edges with 4 Ca and 8 Ni, and corners with 16 Ni. Through its 4 As, Ni shares edges with 4 Ca and 4 Ni, and corners with 8 Ca and 4 Ni (Ni–As–Ni 120°).", "The relaxed crystal is itself among the listed phases, one from the Materials Project, and the Materials Project or the COD lists a sample in its space group.", "No lower state came from starting with parallel or opposed spins."]}, "run_times": {"relaxation_and_ground_state": ["r²SCAN single point, 13 runs: from 3 s (5 atoms, 400 k-points, light settings) to 19 s (10 atoms, 216 k-points, spin-polarised, light settings) on 4 vCPUs (AMD EPYC), summing to 98 s.", "r²SCAN relaxation, 2 runs (5 atoms): 6 s (512 k-points, 6 steps) and 7 s (1,125 k-points, 5 steps) on 4 vCPUs (AMD EPYC).", "r²SCAN single point with band energies (5 atoms, 512 k-points, bands at 284 k-points): 9 s on 4 vCPUs (AMD EPYC).", "Together these used 8.0 vCPU-minutes."]}}